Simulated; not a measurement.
{"formula": "Ti6Pt5Cu", "space_group": "C2/m", "property": "relaxed structure and formation energy", "method": {"name": "r²SCAN", "program": "dft", "known_error": "On alloys and other crystals with few anions or none in our tests, it missed measured formation enthalpies by 0.05 eV per atom and volumes by 1.5% on average. Its competing phases and elements may have used any of our builds. Put on one zero, their energies agreed within 0.13 meV per atom in nine of ten, but about one magnetic run in fifty ended in another state."}, "notes": ["A learned potential took the relaxation's first steps, and DFT finished it. No distortion of lower symmetry was looked for, except any that an order of spins or orbitals brings, so the crystal may be unstable against one.", "The values with spin–orbit coupling rest on a further run, with no atom moved and the spins started along c. All the others leave it out.", "The hull is built from a list of measured and predicted phases of these elements, in the same method. Most of those were relaxed by a learned potential and then loosely by DFT, which in a few left the potential's cell as it was.", "In our tests the cohesive energies of 22 transition metals missed by 0.4 eV per atom on average, and a compound carries its elements' errors in proportion.", "The states at the Fermi level are averaged over about 0.1 eV.", "A label such as Ti1 counts that element's sites, in the structure's order.", "The formation energy is relative to ω-Ti (lower in r²SCAN than its usual form), fcc Pt and fcc Cu.", "Our list of phases has no other structure of this formula, so none was compared.", "r²SCAN can give a metal moments that are too large, or that the real one lacks, and can choose the wrong order."], "values": {"formation_energy_eV_per_atom": -0.842, "energy_above_hull_meV_per_atom": 37, "cohesive_energy_eV_per_atom": 5.88, "band_gap_eV": 0.0, "states_at_fermi_level_per_eV_per_atom": 0.66, "unenhanced_sommerfeld_coefficient_mJ_per_K2_per_mol_of_atoms": 1.55, "density_g_per_cm3": 12.07, "volume_Å3_per_atom": 15.2, "magnetic_order": "antiferromagnetic", "kind_of_order_is_decided_in_this_method": true, "net_moment_μB_per_formula_unit": 0.0, "formation_energy_with_spin_orbit_eV_per_atom": -0.836, "band_gap_with_spin_orbit_eV": 0.0, "states_at_fermi_level_with_spin_orbit_per_eV_per_atom": 0.66, "dimensions_of_bonding": 3, "is_polar": false, "nearest_neighbours_Å": {"Ti–Pt": 2.72, "Ti–Cu": 2.77}, "neighbours": {"Ti1": "6 Pt (2 at 2.72, 2 at 2.76 and 2 at 2.77 Å), 2 Cu at 2.77 Å and 4 Ti (1 at 2.80 and 3 at 2.82 Å) [cuboctahedron]", "Ti2": "7 Pt at 2.76 to 2.81 Å, 4 Ti at 2.77 to 2.82 Å and 1 Cu at 2.77 Å [cuboctahedron]", "Pt1": "8 Ti at 2.77 Å, 2 Pt at 2.80 Å and 2 Cu at 2.81 Å [cuboctahedron]", "Pt2": "8 Ti (4 at 2.76 and 4 at 2.78 Å) and 4 Pt (1 at 2.80, 2 at 2.81 and 1 at 2.85 Å) [cuboctahedron]", "Pt3": "8 Ti at 2.72 to 2.81 Å, 1 Cu at 2.77 Å and 3 Pt (2 at 2.81 and 1 at 2.85 Å) [cuboctahedron]", "Cu": "8 Ti at 2.77 Å and 4 Pt (2 at 2.77 and 2 at 2.81 Å) [cuboctahedron]"}, "lowest_mixture_of_other_formulas": [{"formula": "TiPt", "space_group": "P2_1/m", "share_of_atoms": 0.417, "formation_energy_eV_per_atom": -1.005, "structure_is_by_analogy": true}, {"formula": "Ti5Pt3", "space_group": "P-4m2", "share_of_atoms": 0.333, "formation_energy_eV_per_atom": -0.866, "structure_is_by_analogy": true}, {"formula": "TiPtCu", "space_group": "I4mm", "share_of_atoms": 0.25, "formation_energy_eV_per_atom": -0.682, "structure_is_by_analogy": true}], "energy_above_that_mixture_meV_per_atom": 37}, "structure": {"cell": {"a": 13.622, "b": 5.615, "c": 4.771, "beta": 91.41}, "sites": [["Ti", "4g", 0, 0.2508, 0], ["Ti", "8j", 0.1673, 0.2504, 0.6628], ["Pt", "2c", 0, 0, 0.5], ["Pt", "4i", 0.1656, 0, 0.1651], ["Pt", "4i", 0.3371, 0, 0.8358], ["Cu", "2d", 0, 0.5, 0.5]], "relaxed_in": "r²SCAN", "before_relaxation": {"source": "a calculated one from the Alexandria database", "space_group": "C2/m", "cell": {"a": 13.673, "b": 5.635, "c": 4.794, "beta": 91.19}, "sites": [["Ti", "4g", 0, 0.2503, 0], ["Ti", "8j", 0.1666, 0.25, 0.6646], ["Pt", "2c", 0, 0, 0.5], ["Pt", "4i", 0.1663, 0, 0.1671], ["Pt", "4i", 0.3371, 0, 0.8329], ["Cu", "2d", 0, 0.5, 0.5]]}}, "run_times": {"relaxation_and_ground_state": ["The learned potential PET-MAD, first guess at the structure, which DFT may not use (12 atoms): 12 s on 4 vCPUs (AMD EPYC).", "r²SCAN single point, 2 runs (12 atoms): 15 s (48 k-points, spin-polarised) and 27 s (192 k-points, light settings) on 4 vCPUs (Intel Xeon).", "r²SCAN single point, 27 runs (spin-polarised): from 10 s (12 atoms, 216 k-points, light settings) to 73 s (24 atoms, 288 k-points) on 16 vCPUs, summing to 13 min.", "r²SCAN relaxation, 4 runs (spin-polarised): from 27 s (12 atoms, 216 k-points, 6 steps) to 3.8 min (24 atoms, 108 k-points, 6 steps) on 16 vCPUs, summing to 8.1 min.", "r²SCAN single point, 5 runs (spin-polarised, light settings): from 40 s (24 atoms, 108 k-points) to 3.9 min (12 atoms, 192 k-points) on 16 vCPUs, summing to 9.4 min.", "r²SCAN single point with band energies (24 atoms, 288 k-points, bands at 164 k-points, spin-polarised): 1.7 min on 16 vCPUs (AMD EPYC).", "r²SCAN single point with density of states (24 atoms, 45 k-points, 360-point k-mesh for the density of states, spin-polarised): 39 s on 16 vCPUs (AMD EPYC).", "r²SCAN+SOC single point with density of states (24 atoms, 45 k-points, 360-point k-mesh for the density of states): 2.2 min on 16 vCPUs (AMD EPYC).", "Together these used 9.5 vCPU-hours."]}}